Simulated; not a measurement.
{"formula": "Sr2DyRuO6", "space_group": "P2_1/c", "property": "Raman spectrum", "method": {"name": "harmonic modes at Γ, from force constants by displacements in r²SCAN", "program": "Our DFT code, with our own scripts for the modes and their symmetries", "known_error": "In our tests on 11 magnets with a gap, ten of them with a U, half of 62 measured Raman lines were met within 1.2%, and nine in ten within 3.8%."}, "notes": ["Only a few kinds of bond are examined in naming a mode's motion, so it may also stretch others.", "Scattering by magnons is left out.", "Our tests of these vibrations against measurement had no crystal with a partly filled 4f shell in the core.", "The remaining notes are on the crystal's structure and ground state.", "Dy is calculated as trivalent, with its 4f electrons held in the core, so their moment and levels are left out. Its PAW file is pslibrary's, regenerated with an added f projector that was set by agreement with VASP.", "r²SCAN can choose the wrong magnetic order, or give one to a crystal that really has none."], "caution": "The crystal's structure or ground state is in some doubt; see the notes after the results.", "structure": {"cell": {"a": 5.767, "b": 5.808, "c": 9.972, "beta": 124.99}, "sites": [["Sr", "4e", 0.2583, 0.0336, 0.7508], ["Dy", "2a", 0, 0, 0], ["Ru", "2d", 0.5, 0, 0.5], ["O", "4e", 0.1945, 0.0174, 0.2667], ["O", "4e", 0.2693, 0.6998, 0.0375], ["O", "4e", 0.3423, 0.2301, 0.0392]], "relaxed_in": "r²SCAN", "starting_structure": "a calculated one from the Materials Project"}, "values": {"lines_allowed_by_symmetry": 24, "strongest_line_cm-1": null, "strongest_line_percent_of_area": null, "strongest_line_efficiency_1e-9_per_cm_per_sr": null, "total_efficiency_1e-9_per_cm_per_sr": null, "lines": [{"frequency_cm-1": 96, "symmetry": "Ag", "kinetic_energy_and_motion": "Sr 82%, O 18%"}, {"frequency_cm-1": 110, "symmetry": "Bg", "kinetic_energy_and_motion": "Sr 94%"}, {"frequency_cm-1": 112, "symmetry": "Ag", "kinetic_energy_and_motion": "Sr 55%, O 45%"}, {"frequency_cm-1": 129, "symmetry": "Ag", "kinetic_energy_and_motion": "Sr 95%"}, {"frequency_cm-1": 137, "symmetry": "Bg", "kinetic_energy_and_motion": "Sr 84%, O 16%"}, {"frequency_cm-1": 142, "symmetry": "Bg", "kinetic_energy_and_motion": "O 74%, Sr 26%; turns RuO₆ groups"}, {"frequency_cm-1": 148, "symmetry": "Bg", "kinetic_energy_and_motion": "O 73%, Sr 27%; turns RuO₆ groups"}, {"frequency_cm-1": 154, "symmetry": "Bg", "kinetic_energy_and_motion": "Sr 57%, O 43%"}, {"frequency_cm-1": 169, "symmetry": "Ag", "kinetic_energy_and_motion": "Sr 58%, O 42%"}, {"frequency_cm-1": 218, "symmetry": "Ag", "kinetic_energy_and_motion": "O 96%; turns RuO₆ groups"}, {"frequency_cm-1": 244, "symmetry": "Ag", "kinetic_energy_and_motion": "O 96%; turns RuO₆ groups"}, {"frequency_cm-1": 264, "symmetry": "Bg", "kinetic_energy_and_motion": "O 91%; turns RuO₆ groups"}, {"frequency_cm-1": 327, "symmetry": "Ag", "kinetic_energy_and_motion": "O 99%; bends RuO₆ groups"}, {"frequency_cm-1": 354, "symmetry": "Bg", "kinetic_energy_and_motion": "O 98%; bends RuO₆ groups"}, {"frequency_cm-1": 385, "symmetry": "Bg", "kinetic_energy_and_motion": "O 99%; bends RuO₆ groups"}, {"frequency_cm-1": 394, "symmetry": "Ag", "kinetic_energy_and_motion": "O 100%; bends RuO₆ groups"}, {"frequency_cm-1": 400, "symmetry": "Ag", "kinetic_energy_and_motion": "O 100%; bends RuO₆ groups"}, {"frequency_cm-1": 426, "symmetry": "Bg", "kinetic_energy_and_motion": "O 100%; bends RuO₆ groups"}, {"frequency_cm-1": 569, "symmetry": "Bg", "kinetic_energy_and_motion": "O 100%; stretches Ru–O antisymmetrically"}, {"frequency_cm-1": 570, "symmetry": "Ag", "kinetic_energy_and_motion": "O 100%; stretches Ru–O antisymmetrically"}, {"frequency_cm-1": 577, "symmetry": "Ag", "kinetic_energy_and_motion": "O 100%; stretches Ru–O antisymmetrically"}, {"frequency_cm-1": 696, "symmetry": "Bg", "kinetic_energy_and_motion": "O 99%; stretches Ru–O antisymmetrically"}, {"frequency_cm-1": 737, "symmetry": "Bg", "kinetic_energy_and_motion": "O 100%; stretches Ru–O symmetrically"}, {"frequency_cm-1": 763, "symmetry": "Ag", "kinetic_energy_and_motion": "O 100%; stretches Ru–O symmetrically"}], "optical_modes_by_where_symmetry_allows_them": {"Raman": "12Ag + 12Bg", "infrared": "17Au + 16Bu"}}, "ground_state": {"method": "r²SCAN", "program": "our DFT code", "energy_above_hull_meV_per_atom": 0, "magnetic_order_without_4f_moments": "antiferromagnetic"}, "notes_on_the_results": {"notes": ["The lines' areas aren't calculated. Our DFT code gives a magnet's only in a GGA, and in PBEsol without a U this one has no gap, or almost none.", "A separate calculation of its harmonic spectrum, by frozen waves, found no imaginary mode at its own wavevectors.", "The remaining notes are on the crystal's structure and ground state.", "Without a U, the gap in r²SCAN of a compound with moments on an open d shell can be several times too narrow.", "The ground state leaves out spin–orbit coupling, which is strong on Ru, and can change or remove the moments, and with them the order and any gap."]}, "run_times": {"this_property": ["Our DFT code, r²SCAN finite-difference Γ-point phonons with their ground state (20 atoms, 90 k-points, spin-polarised): 37 min on 16 vCPUs (AMD EPYC).", "Our DFT code, PBEsol single point (20 atoms, 36 k-points, spin-polarised): 46 s on 4 vCPUs (Intel Xeon).", "Together these used 10 vCPU-hours."]}}